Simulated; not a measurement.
{"material": "NiGe on InGaP₂(001)", "family": "semiconductors under one contact", "design": {"semiconductor": "InGaP2", "face": "(001)", "contact": "NiGe"}, "name": "NiGe on InGaP₂(001)", "semiconductor": "InGaP2", "semiconductor_face": "(001)", "contact": "NiGe", "contact_structure": "MnP type", "contact_space_group": "Pnma", "spin": "none, so any magnetic order is left out", "terminating_element": null, "segregated_element": null, "method": "Periodic cells of alternating semiconductor and contact, each with two interfaces and its own orientation of the contact, which takes the strain. The learned potential PET-MAD chose each cell's endings and arrangement. Our DFT code then relaxed all but the semiconductor's middle in r²SCAN (PAW, 480 eV). A barrier joins r²SCAN's Fermi level to the bulk's HSE06 band edges through the electrostatic potential in that middle, with spin–orbit coupling in the valence edge. It and the interface energy are means of the cell's two interfaces. The interface energy is against the bulk semiconductor and the strained contact, whose strain energy is the learned potential's, at the chemical potentials given, which are in the middle of any range that is left free, and against the pure element for any added atoms. That with no reservoir has each cell at the potentials that favour it least, of those that the two crystals allow with the difference between the two mixed elements held as given. A relaxation has settled once its forces are under 0.12 eV/Å and the next step promises under 0.03 eV, or once they are under 0.35 eV/Å and two steps have gained under 0.03 eV.", "check_against_measurements": {"summary": "The calculated electron barriers were compared with 84 published values, for cleanly laid metals and a few silicides on 16 semiconductors, and their difference between two semiconductors under one contact was 0.42 eV off (root mean square), or 0.38 eV without two partly finished cases. Diamond, SiC, GaN and ZnO were then set aside, as their barriers had been 0.6 to 1.2 eV off in separate checks of changing the contact, and on the other eleven it was 0.30 eV off, against 0.58 eV for predicting none, with barriers that were 0.16 eV too low on average, and nearly 0.4 eV on ZnS, ZnTe and CdTe. The difference between two contacts on one III–V crystal was worse than predicting none, and so was that between two nitrides or other such compounds on Si or Ge. On Ge, counting a later comparison, six of the seven contacts that were calculated under 0.35 eV measure 0.49 to 0.60. The ordered alloys, InAs, GaSb, AlSb, AlP, BP, BAs, BeTe, CdSe, the polar faces of CdS, compound contacts on any of these but Si and Ge, hole barriers, interface energies and the effect of changing the face are unchecked.", "properties": {"electron barrier": {"bar": "missed, with an error in a change of 0.42 eV, against a bar of 0.40 and 1.50 for predicting no change, once two partly finished cases are counted", "least_change_taken_as_resolved": "0.45 eV"}}, "failed": {"a barrier's change between two contacts on one III–V crystal": "an error in a change of 0.22 eV, against a bar of 0.40 and 0.17 for predicting no change", "a barrier's change between two nitrides or other such compounds on Si or Ge": "an error in a change of 0.36 eV, against a bar of 0.40 and 0.26 for predicting no change"}}, "notes": ["every interface is clean and at 0 K; the search lets the outer 3 to 4 Å of each crystal mix, which for a reactive metal can take up most or all of the contact, as that may be only 11 Å thick", "the search is short and can miss the lowest arrangement, and the barriers have no image lowering or band bending", "the k-mesh is shifted to leave out the zone's centre, so states at a band's very edge aren't sampled; a negative barrier means that the Fermi level lies in the band, and its size is rough", "VASP supplied the band edges' small steps from the k-mesh to the true extrema, and the spin–orbit shift", "the two mixed elements' chemical potentials differ as the energies of formation of InP and GaP do, or as nearly as the contact allows", "InGaP₂ is an ordered crystal, which stands for the alloy with equal parts"], "caution": "Some of these results are doubtful; see the notes after them.", "electron_barrier_eV": 0.84, "hole_barrier_eV": 0.89, "hse06_band_gap_eV": 1.73, "interface_energy_J_per_m2": 0.97, "interface_energy_with_no_reservoir_J_per_m2": 1.35, "values_are": "means over the cells", "cells_without_a_result": 0, "barrier_standard_error_eV": 0.09, "barrier_standard_error_is": "from these cells' scatter", "chemical_potentials_against_the_elements_eV": {"In": -0.35, "Ga": -0.64, "P": -0.35, "Ni": -0.26, "Ge": -0.26}, "cells": [{"contact_face": "(100)", "contact_strains_percent": [0.9, -4.9], "area_angstrom2": 96.1, "formula": "Ga24Ge60In24Ni71P54", "electron_barrier_eV": 0.71, "hole_barrier_eV": 1.03, "interface_energy_J_per_m2": 0.9, "rough_electron_barriers_at_the_semiconductors_upper_and_lower_faces_from_the_field_in_its_middle_eV": [0.78, 0.63], "k_mesh": [4, 4, 1], "largest_force_eV_per_angstrom": 0.054, "relaxation_settled": true, "thickest_mixed_layer_angstrom": 0.0, "contact_atoms": 131, "contact_atoms_over_3.6_angstrom_from_the_semiconductors": 92, "structure_from_the_learned_potential": {"lattice_angstrom": [[4.002, 8.004, 0.0], [-8.004, 8.004, 0.0], [1.451, -2.789, 41.815]], "species": ["Ni", "Ni", "Ni", "Ni", "Ni", "Ni", "Ni", "Ni", "Ni", "Ni", "Ge", "Ge", "Ge", "Ge", "Ge", "Ge", "Ge", "Ge", "Ge", "Ge", "Ni", "Ni", "Ni", "Ni", "Ni", "Ni", "Ni", "Ni", "Ni", "Ni", "Ni", "P", "P", "P", "P", "P", "P", "In", "In", "In", "In", "In", "In", "P", "P", "P", "P", "P", "P", "Ga", "Ga", "Ga", "Ga", "Ga", "Ga", "P", "P", "P", "P", "P", "P", "In", "In", "In", "In", "In", "In", "P", "P", "P", "P", "P", "P", "Ga", "Ga", "Ga", "Ga", "Ga", "Ga", "P", "P", "P", "P", "P", "P", "In", "In", "In", "In", "In", "In", "P", "P", "P", "P", "P", "P", "Ga", "Ga", "Ga", "Ga", "Ga", "Ga", "P", "P", "P", "P", "P", "P", "In", "In", "In", "In", "In", "In", "P", "P", "P", "P", "P", "P", "Ga", "Ga", "Ga", "Ga", "Ga", "Ga", "P", "P", "P", "P", "P", "P", "Ni", "Ni", "Ni", "Ni", "Ni", "Ni", "Ni", "Ni", "Ni", "Ni", "Ge", "Ge", "Ge", "Ge", "Ge", "Ge", "Ge", "Ge", "Ge", "Ge", "Ni", "Ni", "Ni", "Ni", "Ni", "Ni", "Ni", "Ni", "Ni", "Ni", "Ge", "Ge", "Ge", "Ge", "Ge", "Ge", "Ge", "Ge", "Ge", "Ge", "Ni", "Ni", "Ni", "Ni", "Ni", "Ni", "Ni", "Ni", "Ni", "Ni", "Ge", "Ge", "Ge", "Ge", "Ge", "Ge", "Ge", "Ge", "Ge", "Ge", "Ni", "Ni", "Ni", "Ni", "Ni", "Ni", "Ni", "Ni", "Ni", "Ni", "Ge", "Ge", "Ge", "Ge", "Ge", "Ge", "Ge", "Ge", "Ge", "Ge", "Ni", "Ni", "Ni", "Ni", "Ni", "Ni", "Ni", "Ni", "Ni", "Ni", "Ge", "Ge", "Ge", "Ge", "Ge", "Ge", "Ge", "Ge", "Ge", "Ge"], "cartesian_positions_angstrom": [[-3.44, 8.901, -15.614], [-4.286, 12.326, -15.588], [-2.767, 5.889, -15.497], [-1.952, 2.539, -15.486], [1.101, 5.141, -15.508], [-6.08, 9.727, -15.5], [2.876, 7.24, -15.462], [-0.417, 11.626, -15.486], [0.415, 8.317, -15.414], [-5.234, 6.822, -15.372], [-2.638, 10.934, -14.685], [-1.115, 4.52, -14.535], [-1.742, 7.757, -14.467], [-0.296, 1.25, -14.442], [-3.4, 14.101, -14.29], [-5.843, 11.616, -14.075], [-4.846, 8.752, -13.727], [0.532, 10.178, -13.722], [1.378, 6.735, -13.706], [-4.1, 5.49, -13.58], [-1.197, 11.543, -13.038], [-2.728, 9.389, -12.938], [-3.81, 12.023, -12.883], [-6.768, 9.902, -12.8], [0.465, 4.633, -12.808], [-0.264, 8.148, -12.758], [3.645, 7.645, -12.717], [-1.924, 5.95, -12.738], [-1.412, 2.074, -12.455], [-2.115, 13.916, -12.367], [-4.148, 7.382, -12.023], [-1.347, 4.09, -11.674], [-6.35, 7.997, -11.661], [1.732, 8.128, -11.616], [-5.708, 12.011, -11.614], [-2.058, 7.908, -11.436], [-2.348, 11.91, -11.305], [2.039, 6.087, -10.043], [-6.021, 10.006, -9.968], [-1.957, 2.099, -9.886], [-1.988, 5.849, -9.854], [-2.032, 9.882, -9.785], [-2.014, 14.022, -9.771], [0.067, 6.01, -8.386], [0.032, 10.038, -8.345], [0.029, 2.022, -8.339], [-4.059, 14.043, -8.325], [-4.073, 9.972, -8.315], [-3.985, 5.979, -8.303], [-4.014, 3.995, -6.983], [-3.997, 8.0, -6.995], [-4.032, 12.012, -7.042], [-0.003, 0.021, -7.015], [0.025, 4.031, -7.041], [0.033, 7.998, -7.055], [-2.027, 12.002, -5.726], [-6.004, 7.996, -5.714], [-6.006, 12.007, -5.714], [2.004, 8.01, -5.718], [-1.986, 4.004, -5.727], [-1.973, 8.006, -5.736], [-2.001, 10.005, -4.164], [-6.003, 6.003, -4.164], [-6.003, 10.005, -4.164], [2.001, 6.003, -4.164], [-2.001, 2.001, -4.164], [-2.001, 6.003, -4.164], [0.0, 10.005, -2.616], [-4.002, 6.003, -2.616], [-4.002, 10.005, -2.616], [-4.002, 14.007, -2.616], [0.0, 2.001, -2.616], [0.0, 6.003, -2.616], [-4.002, 4.002, -1.308], [-4.002, 8.004, -1.308], [-4.002, 12.006, -1.308], [0.0, 0.0, -1.308], [0.0, 4.002, -1.308], [0.0, 8.004, -1.308], [-2.001, 12.006, 0.0], [-6.003, 8.004, 0.0], [-6.003, 12.006, 0.0], [2.001, 8.004, 0.0], [-2.001, 4.002, 0.0], [-2.001, 8.004, 0.0], [-2.001, 10.005, 1.549], [-6.003, 6.003, 1.549], [-6.003, 10.005, 1.549], [2.001, 6.003, 1.549], [-2.001, 2.001, 1.549], [-2.001, 6.003, 1.549], [0.0, 10.005, 3.098], [-4.002, 6.003, 3.098], [-4.002, 10.005, 3.098], [-4.002, 14.007, 3.098], [0.0, 2.001, 3.098], [0.0, 6.003, 3.098], [-4.002, 4.002, 4.406], [-4.002, 8.004, 4.406], [-4.002, 12.006, 4.406], [0.0, 0.0, 4.406], [0.0, 4.002, 4.406], [0.0, 8.004, 4.406], [-1.996, 12.0, 5.717], [-6.01, 8.005, 5.72], [-6.005, 11.977, 5.726], [2.002, 7.957, 5.696], [-1.997, 4.03, 5.702], [-2.001, 8.023, 5.728], [-1.976, 1.988, 7.162], [-2.024, 14.004, 7.253], [2.0, 5.971, 7.274], [-2.003, 6.024, 7.272], [-6.021, 9.984, 7.304], [-2.002, 10.023, 7.298], [0.095, 10.004, 8.761], [-0.002, 5.969, 8.824], [-0.08, 1.946, 8.813], [-4.028, 6.04, 8.809], [-4.012, 10.043, 8.837], [-4.004, 13.978, 8.842], [0.145, 8.014, 10.049], [-4.002, 4.013, 10.037], [-0.059, 3.934, 10.108], [-3.919, 8.034, 10.131], [-3.957, 15.961, 10.12], [-4.114, 12.037, 10.225], [-1.968, 11.518, 11.255], [-1.821, 8.01, 11.408], [-5.933, 8.358, 11.427], [-2.158, 4.438, 11.501], [1.819, 3.903, 11.513], [2.05, 7.471, 11.636], [0.271, 8.394, 12.601], [-7.83, 7.913, 12.634], [-2.153, 9.802, 12.622], [-0.538, 3.434, 12.647], [-1.487, 6.246, 12.678], [1.251, 5.656, 12.69], [-6.207, 10.114, 12.765], [-2.922, 12.58, 12.843], [-0.38, 11.965, 12.773], [-5.345, 6.867, 12.901], [2.493, 9.346, 13.45], [-3.226, 7.633, 13.609], [-4.073, 10.7, 13.625], [-4.617, 13.943, 13.662], [-2.3, 4.436, 13.91], [-0.591, 10.005, 14.246], [0.951, 3.695, 14.39], [0.068, 6.836, 14.38], [-6.36, 8.372, 14.418], [-1.467, 13.17, 14.492], [3.491, 7.814, 15.299], [-2.855, 9.343, 15.294], [-2.08, 6.325, 15.375], [-1.238, 2.938, 15.384], [1.07, 8.796, 15.342], [-3.678, 12.502, 15.384], [1.819, 5.614, 15.413], [-5.433, 10.312, 15.448], [-3.812, 3.85, 15.499], [-4.645, 7.165, 15.482], [-1.118, 8.195, 16.426], [-1.984, 11.256, 16.445], [-2.849, 14.507, 16.451], [0.405, 1.692, 16.473], [-0.393, 4.941, 16.439], [-3.576, 5.73, 17.079], [-4.344, 8.924, 17.077], [-5.202, 12.113, 17.076], [2.039, 7.352, 17.068], [1.265, 10.492, 17.113], [-1.399, 6.379, 18.087], [-2.191, 9.535, 18.122], [-3.016, 12.722, 18.096], [-7.808, 7.943, 18.121], [-0.594, 3.166, 18.115], [-5.286, 6.983, 18.141], [-6.064, 10.164, 18.151], [1.136, 5.404, 18.138], [0.351, 8.584, 18.173], [-0.455, 11.778, 18.144], [-3.111, 7.605, 19.162], [-3.898, 10.795, 19.176], [-4.703, 14.006, 19.164], [2.524, 9.215, 19.191], [-2.289, 4.435, 19.168], [-1.505, 13.209, 19.792], [-6.295, 8.399, 19.819], [0.925, 3.619, 19.809], [0.104, 6.814, 19.814], [-0.685, 10.016, 19.825], [-2.062, 6.206, 20.83], [-2.869, 9.354, 20.842], [-3.674, 12.58, 20.824], [3.542, 7.76, 20.839], [-1.25, 2.994, 20.823], [-4.604, 7.131, 20.876], [-5.404, 10.331, 20.881], [1.798, 5.562, 20.882], [1.007, 8.741, 20.89], [-3.805, 3.968, 20.867], [-1.159, 8.132, 21.918], [-1.987, 11.302, 21.877], [-2.768, 14.508, 21.903], [0.422, 1.701, 21.897], [-0.374, 4.934, 21.894], [-3.557, 5.734, 22.541], [-4.38, 8.887, 22.554], [-5.189, 12.105, 22.527], [2.033, 7.321, 22.56], [1.241, 10.534, 22.52], [-1.379, 6.37, 23.562], [-2.198, 9.548, 23.582], [-3.015, 12.731, 23.536], [-7.813, 7.926, 23.565], [-0.599, 3.162, 23.543], [-5.269, 6.939, 23.632], [-6.082, 10.152, 23.612], [1.145, 5.369, 23.598], [0.353, 8.627, 23.617], [-0.466, 11.799, 23.553], [-3.092, 7.606, 24.665], [-3.94, 10.813, 24.586], [-4.679, 13.98, 24.661], [2.538, 9.246, 24.641], [-2.33, 4.404, 24.592], [-1.547, 13.085, 25.28], [-6.307, 8.344, 25.286], [0.897, 3.63, 25.254], [0.207, 6.832, 25.245], [-0.648, 10.121, 25.272]]}, "structure_relaxed_in_r2scan": {"lattice_angstrom": [[4.002, 8.004, 0.0], [-8.004, 8.004, 0.0], [1.45, -2.768, 41.819]], "species": ["Ni", "Ni", "Ni", "Ni", "Ni", "Ni", "Ni", "Ni", "Ni", "Ni", "Ge", "Ge", "Ge", "Ge", "Ge", "Ge", "Ge", "Ge", "Ge", "Ge", "Ni", "Ni", "Ni", "Ni", "Ni", "Ni", "Ni", "Ni", "Ni", "Ni", "Ni", "P", "P", "P", "P", "P", "P", "In", "In", "In", "In", "In", "In", "P", "P", "P", "P", "P", "P", "Ga", "Ga", "Ga", "Ga", "Ga", "Ga", "P", "P", "P", "P", "P", "P", "In", "In", "In", "In", "In", "In", "P", "P", "P", "P", "P", "P", "Ga", "Ga", "Ga", "Ga", "Ga", "Ga", "P", "P", "P", "P", "P", "P", "In", "In", "In", "In", "In", "In", "P", "P", "P", "P", "P", "P", "Ga", "Ga", "Ga", "Ga", "Ga", "Ga", "P", "P", "P", "P", "P", "P", "In", "In", "In", "In", "In", "In", "P", "P", "P", "P", "P", "P", "Ga", "Ga", "Ga", "Ga", "Ga", "Ga", "P", "P", "P", "P", "P", "P", "Ni", "Ni", "Ni", "Ni", "Ni", "Ni", "Ni", "Ni", "Ni", "Ni", "Ge", "Ge", "Ge", "Ge", "Ge", "Ge", "Ge", "Ge", "Ge", "Ge", "Ni", "Ni", "Ni", "Ni", "Ni", "Ni", "Ni", "Ni", "Ni", "Ni", "Ge", "Ge", "Ge", "Ge", "Ge", "Ge", "Ge", "Ge", "Ge", "Ge", "Ni", "Ni", "Ni", "Ni", "Ni", "Ni", "Ni", "Ni", "Ni", "Ni", "Ge", "Ge", "Ge", "Ge", "Ge", "Ge", "Ge", "Ge", "Ge", "Ge", "Ni", "Ni", "Ni", "Ni", "Ni", "Ni", "Ni", "Ni", "Ni", "Ni", "Ge", "Ge", "Ge", "Ge", "Ge", "Ge", "Ge", "Ge", "Ge", "Ge", "Ni", "Ni", "Ni", "Ni", "Ni", "Ni", "Ni", "Ni", "Ni", "Ni", "Ge", "Ge", "Ge", "Ge", "Ge", "Ge", "Ge", "Ge", "Ge", "Ge"], "cartesian_positions_angstrom": [[-3.464, 8.877, -15.61], [-4.312, 12.294, -15.581], [-2.764, 5.863, -15.486], [-1.957, 2.52, -15.459], [1.108, 5.133, -15.477], [-6.061, 9.746, -15.488], [2.885, 7.248, -15.464], [-0.43, 11.592, -15.478], [0.409, 8.297, -15.397], [-5.215, 6.788, -15.374], [-2.653, 10.921, -14.687], [-1.098, 4.511, -14.516], [-1.752, 7.757, -14.448], [-0.259, 1.256, -14.423], [-3.397, 14.079, -14.287], [-5.852, 11.62, -14.024], [-4.842, 8.726, -13.713], [0.513, 10.164, -13.692], [1.403, 6.745, -13.677], [-4.105, 5.471, -13.563], [-1.209, 11.527, -13.042], [-2.738, 9.407, -12.907], [-3.798, 12.014, -12.875], [-6.713, 9.868, -12.781], [0.46, 4.684, -12.789], [-0.264, 8.128, -12.749], [3.621, 7.632, -12.74], [-1.951, 5.945, -12.739], [-1.434, 2.112, -12.492], [-2.099, 13.924, -12.38], [-4.175, 7.405, -11.988], [-1.374, 4.109, -11.678], [-6.419, 7.961, -11.625], [1.73, 8.129, -11.594], [-5.698, 12.062, -11.606], [-2.061, 7.899, -11.448], [-2.33, 11.918, -11.295], [2.034, 6.115, -10.026], [-6.027, 10.021, -10.005], [-1.952, 2.1, -9.916], [-1.96, 5.852, -9.849], [-2.026, 9.88, -9.812], [-2.021, 14.032, -9.776], [0.074, 6.005, -8.358], [0.036, 10.039, -8.363], [0.031, 2.026, -8.35], [-4.057, 14.048, -8.318], [-4.074, 9.968, -8.342], [-3.979, 5.979, -8.316], [-4.018, 3.993, -6.998], [-4.0, 8.002, -7.009], [-4.033, 12.005, -7.052], [0.002, 0.029, -7.018], [0.019, 4.021, -7.033], [0.035, 8.008, -7.057], [-2.029, 12.001, -5.726], [-6.0, 7.998, -5.711], [-6.004, 12.006, -5.71], [2.006, 8.014, -5.713], [-1.994, 4.003, -5.724], [-1.976, 8.01, -5.736], [-2.001, 10.005, -4.164], [-6.003, 6.003, -4.164], [-6.003, 10.005, -4.164], [2.001, 6.003, -4.164], [-2.001, 2.001, -4.164], [-2.001, 6.003, -4.164], [0.0, 10.005, -2.616], [-4.002, 6.003, -2.616], [-4.002, 10.005, -2.616], [-4.002, 14.007, -2.616], [0.0, 2.001, -2.616], [0.0, 6.003, -2.616], [-4.002, 4.002, -1.308], [-4.002, 8.004, -1.308], [-4.002, 12.006, -1.308], [0.0, 0.0, -1.308], [0.0, 4.002, -1.308], [0.0, 8.004, -1.308], [-2.001, 12.006, 0.0], [-6.003, 8.004, 0.0], [-6.003, 12.006, 0.0], [2.001, 8.004, 0.0], [-2.001, 4.002, 0.0], [-2.001, 8.004, 0.0], [-2.001, 10.005, 1.549], [-6.003, 6.003, 1.549], [-6.003, 10.005, 1.549], [2.001, 6.003, 1.549], [-2.001, 2.001, 1.549], [-2.001, 6.003, 1.549], [0.0, 10.005, 3.098], [-4.002, 6.003, 3.098], [-4.002, 10.005, 3.098], [-4.002, 14.007, 3.098], [0.0, 2.001, 3.098], [0.0, 6.003, 3.098], [-4.002, 4.002, 4.406], [-4.002, 8.004, 4.406], [-4.002, 12.006, 4.406], [0.0, 0.0, 4.406], [0.0, 4.002, 4.406], [0.0, 8.004, 4.406], [-1.996, 12.003, 5.705], [-6.008, 8.011, 5.716], [-6.006, 11.987, 5.725], [2.0, 7.957, 5.697], [-1.994, 4.028, 5.7], [-2.001, 8.016, 5.723], [-1.964, 1.986, 7.169], [-2.021, 14.003, 7.249], [1.99, 5.974, 7.293], [-2.003, 6.018, 7.282], [-6.008, 9.992, 7.305], [-1.993, 10.023, 7.285], [0.093, 10.002, 8.751], [-0.013, 5.975, 8.855], [-0.061, 1.948, 8.82], [-4.032, 6.03, 8.808], [-3.993, 10.06, 8.835], [-3.997, 13.995, 8.836], [0.152, 8.036, 10.077], [-4.003, 3.997, 10.024], [-0.068, 3.931, 10.128], [-3.907, 8.046, 10.113], [-3.914, 15.969, 10.13], [-4.113, 12.054, 10.219], [-1.954, 11.508, 11.256], [-1.845, 8.019, 11.41], [-5.895, 8.34, 11.449], [-2.196, 4.425, 11.518], [1.844, 3.93, 11.499], [2.052, 7.48, 11.608], [0.28, 8.343, 12.605], [-7.854, 7.91, 12.606], [-2.171, 9.812, 12.613], [-0.54, 3.431, 12.604], [-1.529, 6.253, 12.684], [1.255, 5.661, 12.69], [-6.205, 10.14, 12.742], [-2.913, 12.589, 12.83], [-0.331, 11.958, 12.742], [-5.367, 6.821, 12.906], [2.485, 9.347, 13.42], [-3.243, 7.644, 13.583], [-4.079, 10.695, 13.601], [-4.617, 13.95, 13.661], [-2.249, 4.433, 13.924], [-0.594, 9.992, 14.226], [0.915, 3.694, 14.382], [0.046, 6.823, 14.377], [-6.368, 8.376, 14.373], [-1.435, 13.14, 14.492], [3.481, 7.834, 15.284], [-2.877, 9.362, 15.283], [-2.101, 6.324, 15.38], [-1.247, 2.908, 15.39], [1.066, 8.798, 15.339], [-3.677, 12.496, 15.356], [1.824, 5.619, 15.406], [-5.435, 10.327, 15.435], [-3.787, 3.829, 15.491], [-4.639, 7.18, 15.468], [-1.131, 8.207, 16.415], [-1.992, 11.26, 16.436], [-2.854, 14.514, 16.419], [0.41, 1.696, 16.478], [-0.401, 4.943, 16.428], [-3.584, 5.734, 17.082], [-4.356, 8.931, 17.079], [-5.2, 12.125, 17.068], [2.034, 7.356, 17.066], [1.256, 10.477, 17.134], [-1.393, 6.381, 18.095], [-2.184, 9.537, 18.129], [-3.006, 12.741, 18.1], [-7.797, 7.929, 18.124], [-0.6, 3.17, 18.125], [-5.304, 6.964, 18.137], [-6.079, 10.167, 18.158], [1.122, 5.402, 18.137], [0.332, 8.56, 18.189], [-0.471, 11.778, 18.139], [-3.111, 7.601, 19.154], [-3.893, 10.802, 19.159], [-4.698, 13.996, 19.16], [2.526, 9.202, 19.177], [-2.296, 4.433, 19.166], [-1.504, 13.204, 19.809], [-6.292, 8.396, 19.828], [0.921, 3.618, 19.816], [0.108, 6.803, 19.836], [-0.686, 10.011, 19.835], [-2.069, 6.197, 20.837], [-2.878, 9.372, 20.843], [-3.683, 12.575, 20.838], [3.53, 7.762, 20.844], [-1.259, 2.991, 20.828], [-4.596, 7.136, 20.876], [-5.4, 10.347, 20.877], [1.81, 5.55, 20.887], [1.012, 8.751, 20.893], [-3.799, 3.965, 20.878], [-1.172, 8.144, 21.918], [-1.991, 11.318, 21.887], [-2.777, 14.519, 21.902], [0.428, 1.705, 21.887], [-0.371, 4.934, 21.896], [-3.565, 5.744, 22.556], [-4.378, 8.899, 22.56], [-5.187, 12.111, 22.562], [2.033, 7.329, 22.573], [1.24, 10.536, 22.539], [-1.374, 6.375, 23.563], [-2.188, 9.562, 23.598], [-3.001, 12.756, 23.559], [-7.805, 7.945, 23.576], [-0.577, 3.149, 23.552], [-5.282, 6.953, 23.63], [-6.083, 10.137, 23.619], [1.134, 5.373, 23.612], [0.342, 8.616, 23.62], [-0.473, 11.796, 23.565], [-3.088, 7.608, 24.652], [-3.939, 10.825, 24.597], [-4.68, 13.993, 24.675], [2.531, 9.237, 24.66], [-2.318, 4.392, 24.586], [-1.522, 13.104, 25.301], [-6.306, 8.343, 25.311], [0.905, 3.626, 25.27], [0.195, 6.825, 25.264], [-0.646, 10.114, 25.289]]}}, {"contact_face": "(100)", "contact_strains_percent": [-1.6, -2.5], "area_angstrom2": 96.1, "formula": "Ga24Ge60In25Ni70P55", "electron_barrier_eV": 0.69, "hole_barrier_eV": 1.04, "interface_energy_J_per_m2": 1.0, "k_mesh": [6, 2, 1], "largest_force_eV_per_angstrom": 0.065, "relaxation_settled": true, "thickest_mixed_layer_angstrom": 0.0, "contact_atoms": 130, "contact_atoms_over_3.6_angstrom_from_the_semiconductors": 93, "structure_from_the_learned_potential": {"lattice_angstrom": [[4.002, 4.002, 0.0], [-12.006, 12.006, 0.0], [-1.616, 5.114, 41.891]], "species": ["Ni", "Ni", "Ni", "Ni", "Ni", "Ni", "Ni", "Ni", "Ni", "Ni", "Ge", "Ge", "Ge", "Ge", "Ge", "Ge", "Ge", "Ge", "Ge", "Ge", "Ni", "Ni", "Ni", "Ni", "Ni", "Ni", "Ni", "Ni", "Ni", "Ni", "P", "P", "P", "P", "P", "P", "P", "In", "In", "In", "In", "In", "In", "P", "P", "P", "P", "P", "P", "Ga", "Ga", "Ga", "Ga", "Ga", "Ga", "P", "P", "P", "P", "P", "P", "In", "In", "In", "In", "In", "In", "P", "P", "P", "P", "P", "P", "Ga", "Ga", "Ga", "Ga", "Ga", "Ga", "P", "P", "P", "P", "P", "P", "In", "In", "In", "In", "In", "In", "P", "P", "P", "P", "P", "P", "Ga", "Ga", "Ga", "Ga", "Ga", "Ga", "P", "P", "P", "P", "P", "P", "In", "In", "In", "In", "In", "In", "P", "P", "P", "P", "P", "P", "Ga", "Ga", "Ga", "Ga", "Ga", "Ga", "In", "P", "P", "P", "P", "P", "P", "Ni", "Ni", "Ni", "Ni", "Ni", "Ni", "Ni", "Ni", "Ni", "Ni", "Ge", "Ge", "Ge", "Ge", "Ge", "Ge", "Ge", "Ge", "Ge", "Ge", "Ni", "Ni", "Ni", "Ni", "Ni", "Ni", "Ni", "Ni", "Ni", "Ni", "Ge", "Ge", "Ge", "Ge", "Ge", "Ge", "Ge", "Ge", "Ge", "Ge", "Ni", "Ni", "Ni", "Ni", "Ni", "Ni", "Ni", "Ni", "Ni", "Ni", "Ge", "Ge", "Ge", "Ge", "Ge", "Ge", "Ge", "Ge", "Ge", "Ge", "Ni", "Ni", "Ni", "Ni", "Ni", "Ni", "Ni", "Ni", "Ni", "Ni", "Ge", "Ge", "Ge", "Ge", "Ge", "Ge", "Ge", "Ge", "Ge", "Ge", "Ni", "Ni", "Ni", "Ni", "Ni", "Ni", "Ni", "Ni", "Ni", "Ni", "Ge", "Ge", "Ge", "Ge", "Ge", "Ge", "Ge", "Ge", "Ge", "Ge"], "cartesian_positions_angstrom": [[-6.567, 7.281, -15.658], [-9.003, 9.655, -15.583], [-4.157, 4.794, -15.578], [-11.29, 12.066, -15.524], [-6.303, 10.018, -15.576], [-1.764, 2.602, -15.515], [-3.847, 7.592, -15.558], [0.971, 2.875, -15.51], [-1.397, 5.172, -15.483], [-8.619, 12.401, -15.46], [2.62, 4.518, -14.607], [-4.672, 11.5, -14.599], [-2.256, 9.179, -14.554], [0.174, 6.719, -14.405], [-7.044, 14.036, -14.348], [-3.071, 5.975, -13.964], [-5.484, 8.436, -13.934], [-10.192, 13.271, -13.851], [-7.916, 10.694, -13.848], [-0.645, 3.645, -13.686], [1.519, 3.394, -13.013], [-3.004, 10.806, -12.974], [-5.3, 13.017, -12.898], [-3.45, 8.014, -12.889], [-7.874, 15.841, -12.832], [-0.492, 8.423, -12.798], [-5.819, 10.44, -12.812], [-8.135, 12.72, -12.748], [-1.131, 5.802, -12.705], [1.852, 5.954, -12.694], [-4.976, 6.55, -12.098], [-7.273, 8.753, -12.019], [-2.453, 4.057, -11.867], [-10.003, 12.101, -11.568], [-6.55, 12.118, -11.368], [-1.953, 7.674, -11.357], [2.572, 4.171, -11.334], [-6.108, 9.977, -9.984], [1.997, 2.061, -9.948], [-1.986, 2.22, -9.897], [-9.978, 10.136, -9.9], [-1.968, 9.801, -9.849], [-1.994, 5.7, -9.784], [-4.058, 9.986, -8.438], [0.024, 2.086, -8.342], [0.04, 5.976, -8.317], [-8.011, 14.051, -8.351], [-8.01, 10.026, -8.31], [-4.002, 5.939, -8.261], [-8.035, 8.003, -7.056], [-8.001, 12.054, -7.028], [-4.011, 3.966, -6.967], [-4.016, 7.999, -7.044], [0.005, 0.032, -7.056], [0.06, 4.007, -6.98], [-6.002, 12.001, -5.723], [-10.007, 12.018, -5.73], [-2.028, 8.001, -5.716], [-6.021, 7.994, -5.749], [2.043, 4.011, -5.699], [-1.978, 3.997, -5.711], [-6.003, 10.005, -4.164], [-10.005, 10.005, -4.164], [-2.001, 6.003, -4.164], [-6.003, 6.003, -4.164], [-10.005, 14.007, -4.164], [-2.001, 2.001, -4.164], [-4.002, 10.005, -2.616], [-8.004, 10.005, -2.616], [0.0, 6.003, -2.616], [-4.002, 6.003, -2.616], [-8.004, 14.007, -2.616], [0.0, 2.001, -2.616], [-8.004, 8.004, -1.308], [-8.004, 12.006, -1.308], [-4.002, 4.002, -1.308], [-4.002, 8.004, -1.308], [0.0, 0.0, -1.308], [0.0, 4.002, -1.308], [-6.003, 12.006, 0.0], [-10.005, 12.006, 0.0], [-2.001, 8.004, 0.0], [-6.003, 8.004, 0.0], [2.001, 4.002, 0.0], [-2.001, 4.002, 0.0], [-6.003, 10.005, 1.549], [-10.005, 10.005, 1.549], [-2.001, 6.003, 1.549], [-6.003, 6.003, 1.549], [-10.005, 14.007, 1.549], [-2.001, 2.001, 1.549], [-4.002, 10.005, 3.098], [-8.004, 10.005, 3.098], [0.0, 6.003, 3.098], [-4.002, 6.003, 3.098], [-8.004, 14.007, 3.098], [0.0, 2.001, 3.098], [-8.004, 8.004, 4.406], [-8.004, 12.006, 4.406], [-4.002, 4.002, 4.406], [-4.002, 8.004, 4.406], [0.0, 0.0, 4.406], [0.0, 4.002, 4.406], [-6.007, 12.031, 5.772], [-9.982, 12.006, 5.756], [-1.994, 7.97, 5.662], [-6.004, 8.025, 5.699], [1.996, 3.99, 5.746], [-2.017, 3.975, 5.671], [-5.931, 5.98, 7.151], [-2.035, 5.964, 7.184], [1.913, 6.025, 7.262], [-6.013, 10.003, 7.297], [1.972, 1.994, 7.341], [-9.998, 10.039, 7.368], [-3.902, 9.751, 8.661], [-0.1, 2.185, 8.785], [-0.134, 6.049, 8.794], [-3.99, 5.924, 8.772], [-7.994, 14.21, 8.9], [-7.96, 9.725, 8.912], [-3.694, 11.599, 10.0], [-0.23, 0.238, 10.084], [-3.887, 7.872, 10.063], [-0.182, 8.005, 10.112], [-0.116, 4.137, 10.162], [-7.808, 10.575, 11.099], [-7.267, 13.524, 11.28], [-2.181, 3.619, 11.311], [-10.243, 12.738, 11.387], [-5.794, 7.973, 11.411], [1.812, 4.164, 11.547], [-5.469, 11.557, 11.537], [-2.066, 8.425, 11.68], [-3.801, 7.159, 12.618], [-4.013, 4.268, 12.694], [-6.214, 9.716, 12.702], [1.066, 2.327, 12.741], [-6.355, 6.356, 12.735], [-1.953, 2.045, 12.81], [-8.752, 11.955, 12.831], [-9.04, 9.335, 12.85], [-11.311, 11.643, 12.92], [-1.483, 4.638, 13.023], [-1.719, 6.8, 13.68], [-4.152, 9.234, 13.723], [-8.881, 14.11, 13.797], [0.633, 4.39, 13.854], [-6.61, 11.7, 13.893], [-7.34, 8.351, 14.243], [-0.2, 1.272, 14.382], [-4.796, 5.971, 14.378], [-9.798, 10.82, 14.552], [-2.631, 3.551, 14.607], [-5.742, 9.983, 15.366], [-3.34, 7.61, 15.374], [1.444, 2.794, 15.46], [-2.963, 10.311, 15.402], [-8.237, 12.472, 15.477], [-0.999, 5.194, 15.504], [-0.724, 7.921, 15.499], [1.782, 5.468, 15.552], [-5.376, 12.725, 15.527], [-7.893, 15.208, 15.57], [-3.095, 5.529, 16.529], [-5.448, 7.901, 16.443], [-7.822, 10.322, 16.489], [-10.299, 12.733, 16.56], [-0.648, 3.093, 16.554], [0.124, 6.316, 17.176], [-2.29, 8.713, 17.141], [-4.618, 11.075, 17.092], [-7.047, 13.529, 17.156], [2.518, 3.897, 17.223], [-1.469, 4.72, 18.17], [-3.872, 7.136, 18.155], [-6.22, 9.503, 18.119], [-8.638, 11.914, 18.153], [0.937, 2.322, 18.209], [-4.192, 4.412, 18.229], [-6.545, 6.812, 18.184], [-8.941, 9.18, 18.187], [-11.377, 11.601, 18.262], [-1.789, 2.007, 18.253], [-1.769, 6.826, 19.223], [-4.137, 9.229, 19.21], [-6.534, 11.6, 19.194], [-8.961, 13.999, 19.246], [0.623, 4.424, 19.251], [-2.571, 3.631, 19.89], [-4.956, 6.025, 19.88], [-7.337, 8.412, 19.85], [-9.744, 10.792, 19.862], [-0.178, 1.206, 19.906], [-0.98, 5.227, 20.89], [-3.357, 7.608, 20.881], [-5.755, 10.0, 20.859], [-8.152, 12.38, 20.865], [1.42, 2.803, 20.885], [-0.66, 7.928, 20.946], [-3.047, 10.321, 20.935], [-5.437, 12.699, 20.92], [-7.843, 15.112, 20.946], [1.726, 5.539, 20.957], [-3.069, 5.509, 21.958], [-5.454, 7.905, 21.932], [-7.852, 10.284, 21.931], [-10.26, 12.71, 21.935], [-0.682, 3.13, 21.952], [0.119, 6.324, 22.617], [-2.248, 8.708, 22.603], [-4.659, 11.092, 22.585], [-7.05, 13.497, 22.577], [2.526, 3.919, 22.586], [-1.454, 4.736, 23.632], [-3.831, 7.127, 23.597], [-6.243, 9.496, 23.595], [-8.645, 11.906, 23.564], [0.924, 2.327, 23.582], [-4.15, 4.418, 23.694], [-6.557, 6.806, 23.647], [-8.956, 9.177, 23.648], [-11.389, 11.602, 23.633], [-1.782, 2.015, 23.664], [-1.748, 6.833, 24.709], [-4.136, 9.227, 24.649], [-6.555, 11.576, 24.644], [-8.993, 14.005, 24.616], [0.658, 4.419, 24.68], [-2.53, 3.604, 25.353], [-4.941, 6.065, 25.318], [-7.353, 8.373, 25.307], [-9.788, 10.799, 25.256], [-0.179, 1.224, 25.298]]}, "structure_relaxed_in_r2scan": {"lattice_angstrom": [[4.002, 4.002, 0.0], [-12.006, 12.006, 0.0], [-1.609, 5.138, 41.887]], "species": ["Ni", "Ni", "Ni", "Ni", "Ni", "Ni", "Ni", "Ni", "Ni", "Ni", "Ge", "Ge", "Ge", "Ge", "Ge", "Ge", "Ge", "Ge", "Ge", "Ge", "Ni", "Ni", "Ni", "Ni", "Ni", "Ni", "Ni", "Ni", "Ni", "Ni", "P", "P", "P", "P", "P", "P", "P", "In", "In", "In", "In", "In", "In", "P", "P", "P", "P", "P", "P", "Ga", "Ga", "Ga", "Ga", "Ga", "Ga", "P", "P", "P", "P", "P", "P", "In", "In", "In", "In", "In", "In", "P", "P", "P", "P", "P", "P", "Ga", "Ga", "Ga", "Ga", "Ga", "Ga", "P", "P", "P", "P", "P", "P", "In", "In", "In", "In", "In", "In", "P", "P", "P", "P", "P", "P", "Ga", "Ga", "Ga", "Ga", "Ga", "Ga", "P", "P", "P", "P", "P", "P", "In", "In", "In", "In", "In", "In", "P", "P", "P", "P", "P", "P", "Ga", "Ga", "Ga", "Ga", "Ga", "Ga", "In", "P", "P", "P", "P", "P", "P", "Ni", "Ni", "Ni", "Ni", "Ni", "Ni", "Ni", "Ni", "Ni", "Ni", "Ge", "Ge", "Ge", "Ge", "Ge", "Ge", "Ge", "Ge", "Ge", "Ge", "Ni", "Ni", "Ni", "Ni", "Ni", "Ni", "Ni", "Ni", "Ni", "Ni", "Ge", "Ge", "Ge", "Ge", "Ge", "Ge", "Ge", "Ge", "Ge", "Ge", "Ni", "Ni", "Ni", "Ni", "Ni", "Ni", "Ni", "Ni", "Ni", "Ni", "Ge", "Ge", "Ge", "Ge", "Ge", "Ge", "Ge", "Ge", "Ge", "Ge", "Ni", "Ni", "Ni", "Ni", "Ni", "Ni", "Ni", "Ni", "Ni", "Ni", "Ge", "Ge", "Ge", "Ge", "Ge", "Ge", "Ge", "Ge", "Ge", "Ge", "Ni", "Ni", "Ni", "Ni", "Ni", "Ni", "Ni", "Ni", "Ni", "Ni", "Ge", "Ge", "Ge", "Ge", "Ge", "Ge", "Ge", "Ge", "Ge", "Ge"], "cartesian_positions_angstrom": [[-6.567, 7.265, -15.669], [-9.013, 9.652, -15.571], [-4.17, 4.809, -15.542], [-11.281, 12.071, -15.531], [-6.292, 9.988, -15.586], [-1.744, 2.574, -15.495], [-3.865, 7.591, -15.55], [0.985, 2.848, -15.489], [-1.399, 5.16, -15.484], [-8.626, 12.383, -15.458], [2.635, 4.482, -14.599], [-4.677, 11.48, -14.583], [-2.264, 9.164, -14.523], [0.166, 6.712, -14.413], [-7.079, 14.02, -14.379], [-3.039, 6.003, -13.953], [-5.514, 8.422, -13.917], [-10.178, 13.265, -13.839], [-7.903, 10.684, -13.858], [-0.624, 3.636, -13.674], [1.54, 3.387, -12.988], [-3.014, 10.808, -13.0], [-5.369, 13.042, -12.932], [-3.489, 8.009, -12.859], [-7.817, 15.798, -12.838], [-0.41, 8.412, -12.778], [-5.856, 10.414, -12.776], [-8.102, 12.676, -12.727], [-1.12, 5.776, -12.673], [1.835, 5.975, -12.703], [-4.988, 6.532, -12.09], [-7.34, 8.734, -12.014], [-2.394, 4.05, -11.834], [-9.978, 12.108, -11.544], [-6.506, 12.134, -11.35], [-1.94, 7.716, -11.372], [2.617, 4.197, -11.351], [-6.081, 9.938, -10.021], [1.986, 2.091, -9.976], [-2.002, 2.203, -9.908], [-9.98, 10.163, -9.88], [-1.986, 9.824, -9.847], [-1.985, 5.747, -9.805], [-4.066, 9.989, -8.427], [0.014, 2.103, -8.358], [0.036, 5.978, -8.31], [-8.024, 14.061, -8.358], [-7.993, 10.028, -8.325], [-3.999, 5.941, -8.269], [-8.037, 8.005, -7.061], [-8.002, 12.054, -7.04], [-4.01, 3.974, -6.973], [-4.019, 8.0, -7.046], [-0.001, 0.042, -7.066], [0.055, 4.01, -6.981], [-6.008, 12.008, -5.723], [-10.01, 12.02, -5.733], [-2.028, 8.002, -5.713], [-6.025, 7.995, -5.742], [2.04, 4.013, -5.697], [-1.981, 3.999, -5.707], [-6.003, 10.005, -4.164], [-10.005, 10.005, -4.164], [-2.001, 6.003, -4.164], [-6.003, 6.003, -4.164], [-10.005, 14.007, -4.164], [-2.001, 2.001, -4.164], [-4.002, 10.005, -2.616], [-8.004, 10.005, -2.616], [0.0, 6.003, -2.616], [-4.002, 6.003, -2.616], [-8.004, 14.007, -2.616], [0.0, 2.001, -2.616], [-8.004, 8.004, -1.308], [-8.004, 12.006, -1.308], [-4.002, 4.002, -1.308], [-4.002, 8.004, -1.308], [0.0, 0.0, -1.308], [0.0, 4.002, -1.308], [-6.003, 12.006, 0.0], [-10.005, 12.006, 0.0], [-2.001, 8.004, 0.0], [-6.003, 8.004, 0.0], [2.001, 4.002, 0.0], [-2.001, 4.002, 0.0], [-6.003, 10.005, 1.549], [-10.005, 10.005, 1.549], [-2.001, 6.003, 1.549], [-6.003, 6.003, 1.549], [-10.005, 14.007, 1.549], [-2.001, 2.001, 1.549], [-4.002, 10.005, 3.098], [-8.004, 10.005, 3.098], [0.0, 6.003, 3.098], [-4.002, 6.003, 3.098], [-8.004, 14.007, 3.098], [0.0, 2.001, 3.098], [-8.004, 8.004, 4.406], [-8.004, 12.006, 4.406], [-4.002, 4.002, 4.406], [-4.002, 8.004, 4.406], [0.0, 0.0, 4.406], [0.0, 4.002, 4.406], [-6.006, 12.032, 5.767], [-9.988, 12.0, 5.753], [-1.995, 7.967, 5.661], [-6.002, 8.029, 5.702], [1.993, 3.984, 5.745], [-2.019, 3.97, 5.67], [-5.94, 5.976, 7.154], [-2.051, 5.959, 7.19], [1.907, 6.018, 7.269], [-6.008, 10.009, 7.31], [1.972, 1.98, 7.348], [-10.008, 10.031, 7.385], [-3.896, 9.745, 8.679], [-0.106, 2.192, 8.79], [-0.148, 6.048, 8.795], [-4.005, 5.916, 8.782], [-8.014, 14.202, 8.915], [-7.958, 9.719, 8.913], [-3.677, 11.603, 10.015], [-0.275, 0.232, 10.073], [-3.899, 7.854, 10.076], [-0.206, 7.994, 10.114], [-0.14, 4.139, 10.175], [-7.807, 10.594, 11.095], [-7.251, 13.586, 11.33], [-2.208, 3.584, 11.303], [-10.269, 12.686, 11.358], [-5.788, 8.0, 11.452], [1.787, 4.138, 11.522], [-5.488, 11.632, 11.489], [-2.086, 8.399, 11.676], [-3.805, 7.144, 12.605], [-4.034, 4.259, 12.679], [-6.206, 9.793, 12.678], [1.101, 2.3, 12.73], [-6.35, 6.328, 12.719], [-1.939, 1.997, 12.803], [-8.749, 11.987, 12.815], [-9.013, 9.336, 12.85], [-11.319, 11.698, 12.959], [-1.48, 4.616, 12.985], [-1.71, 6.78, 13.644], [-4.156, 9.234, 13.674], [-8.863, 14.13, 13.791], [0.632, 4.371, 13.847], [-6.605, 11.746, 13.869], [-7.302, 8.379, 14.222], [-0.202, 1.299, 14.413], [-4.796, 5.968, 14.377], [-9.774, 10.827, 14.55], [-2.606, 3.543, 14.588], [-5.729, 9.997, 15.351], [-3.333, 7.616, 15.339], [1.454, 2.801, 15.467], [-2.973, 10.32, 15.373], [-8.218, 12.474, 15.481], [-0.997, 5.186, 15.482], [-0.71, 7.904, 15.476], [1.756, 5.467, 15.555], [-5.357, 12.72, 15.516], [-7.883, 15.205, 15.58], [-3.097, 5.532, 16.507], [-5.441, 7.912, 16.428], [-7.806, 10.321, 16.477], [-10.284, 12.732, 16.55], [-0.646, 3.1, 16.55], [0.122, 6.322, 17.174], [-2.291, 8.717, 17.118], [-4.61, 11.079, 17.091], [-7.029, 13.525, 17.16], [2.527, 3.903, 17.226], [-1.479, 4.739, 18.159], [-3.869, 7.142, 18.154], [-6.213, 9.508, 18.128], [-8.624, 11.909, 18.159], [0.953, 2.321, 18.212], [-4.198, 4.431, 18.22], [-6.532, 6.82, 18.178], [-8.923, 9.186, 18.184], [-11.362, 11.602, 18.262], [-1.78, 2.014, 18.253], [-1.768, 6.841, 19.212], [-4.125, 9.24, 19.198], [-6.521, 11.607, 19.192], [-8.948, 13.997, 19.242], [0.618, 4.433, 19.232], [-2.569, 3.641, 19.879], [-4.955, 6.029, 19.878], [-7.324, 8.412, 19.852], [-9.731, 10.795, 19.867], [-0.172, 1.208, 19.899], [-0.985, 5.234, 20.893], [-3.358, 7.61, 20.881], [-5.749, 9.999, 20.859], [-8.142, 12.377, 20.876], [1.416, 2.81, 20.877], [-0.656, 7.929, 20.94], [-3.043, 10.324, 20.944], [-5.423, 12.698, 20.921], [-7.836, 15.117, 20.938], [1.728, 5.547, 20.946], [-3.072, 5.513, 21.956], [-5.452, 7.906, 21.935], [-7.846, 10.278, 21.93], [-10.255, 12.715, 21.928], [-0.682, 3.137, 21.942], [0.122, 6.332, 22.621], [-2.251, 8.704, 22.613], [-4.66, 11.087, 22.602], [-7.042, 13.502, 22.576], [2.522, 3.916, 22.585], [-1.456, 4.744, 23.625], [-3.841, 7.133, 23.599], [-6.242, 9.489, 23.594], [-8.639, 11.908, 23.565], [0.92, 2.326, 23.573], [-4.155, 4.43, 23.69], [-6.552, 6.803, 23.649], [-8.954, 9.183, 23.65], [-11.388, 11.602, 23.62], [-1.774, 2.014, 23.646], [-1.746, 6.848, 24.71], [-4.141, 9.23, 24.67], [-6.547, 11.579, 24.638], [-8.999, 14.01, 24.611], [0.662, 4.43, 24.667], [-2.525, 3.611, 25.346], [-4.928, 6.069, 25.337], [-7.35, 8.388, 25.318], [-9.778, 10.812, 25.255], [-0.175, 1.228, 25.298]]}}, {"contact_face": "(010)", "contact_strains_percent": [6.6, -2.5], "area_angstrom2": 64.1, "formula": "Ga16Ge32In16Ni35P36", "electron_barrier_eV": 1.07, "hole_barrier_eV": 0.66, "interface_energy_J_per_m2": 0.94, "k_mesh": [4, 4, 1], "largest_force_eV_per_angstrom": 0.041, "relaxation_settled": true, "thickest_mixed_layer_angstrom": 0.0, "contact_atoms": 67, "contact_atoms_over_3.6_angstrom_from_the_semiconductors": 39, "structure_from_the_learned_potential": {"lattice_angstrom": [[8.004, 0.0, 0.0], [0.0, 8.004, 0.0], [1.541, -1.708, 37.998]], "species": ["Ni", "Ni", "Ni", "Ni", "Ge", "Ge", "Ge", "Ge", "Ni", "Ge", "Ge", "Ni", "Ge", "Ge", "Ni", "Ni", "Ni", "Ni", "P", "P", "P", "P", "In", "In", "In", "In", "P", "P", "P", "P", "Ga", "Ga", "Ga", "Ga", "P", "P", "P", "P", "In", "In", "In", "In", "P", "P", "P", "P", "Ga", "Ga", "Ga", "Ga", "P", "P", "P", "P", "In", "In", "In", "In", "P", "P", "P", "P", "Ga", "Ga", "Ga", "Ga", "P", "P", "P", "P", "In", "In", "In", "In", "P", "P", "P", "P", "Ga", "Ga", "Ga", "Ga", "P", "P", "P", "P", "Ni", "Ni", "Ni", "Ge", "Ge", "Ge", "Ni", "Ge", "Ni", "Ge", "Ge", "Ge", "Ni", "Ni", "Ge", "Ni", "Ni", "Ge", "Ge", "Ge", "Ge", "Ni", "Ni", "Ni", "Ni", "Ni", "Ni", "Ni", "Ni", "Ge", "Ge", "Ge", "Ge", "Ge", "Ge", "Ge", "Ge", "Ni", "Ni", "Ni", "Ni", "Ni", "Ni", "Ni", "Ni", "Ge", "Ge", "Ge", "Ge"], "cartesian_positions_angstrom": [[0.167, 3.835, -14.954], [4.169, 7.837, -14.953], [5.66, 5.344, -14.878], [1.656, 1.341, -14.879], [2.535, 3.658, -14.878], [6.537, 7.662, -14.878], [1.772, 7.018, -14.816], [5.774, 3.016, -14.816], [1.751, 5.23, -13.309], [3.998, 6.137, -13.309], [7.998, 2.137, -13.309], [5.751, 1.23, -13.307], [7.403, 5.508, -13.286], [3.398, 1.503, -13.286], [0.122, 7.82, -12.952], [4.125, 3.816, -12.952], [0.149, 3.881, -11.86], [4.151, 7.881, -11.86], [1.937, 7.968, -11.511], [5.94, 3.963, -11.511], [6.321, 7.974, -11.495], [2.32, 3.974, -11.495], [1.942, 1.943, -9.912], [5.945, 5.943, -9.913], [2.031, 5.979, -9.896], [6.031, 1.975, -9.895], [7.99, 6.0, -8.362], [3.986, 1.998, -8.361], [3.997, 6.022, -8.296], [7.998, 2.02, -8.296], [0.004, -0.006, -7.036], [0.002, 4.025, -7.017], [4.004, 8.027, -7.017], [4.006, 3.996, -7.036], [6.01, 0.001, -5.714], [6.002, 4.001, -5.712], [2.0, 8.003, -5.712], [2.008, 4.003, -5.714], [6.003, 6.003, -4.164], [6.003, 2.001, -4.164], [2.001, 6.003, -4.164], [2.001, 2.001, -4.164], [8.004, 6.003, -2.616], [0.0, 2.001, -2.616], [4.002, 6.003, -2.616], [4.002, 2.001, -2.616], [0.0, 0.0, -1.308], [0.0, 4.002, -1.308], [4.002, 8.004, -1.308], [4.002, 4.002, -1.308], [6.003, 0.0, 0.0], [6.003, 4.002, 0.0], [2.001, 8.004, 0.0], [2.001, 4.002, 0.0], [6.003, 6.003, 1.549], [6.003, 2.001, 1.549], [2.001, 6.003, 1.549], [2.001, 2.001, 1.549], [8.004, 6.003, 3.098], [0.0, 2.001, 3.098], [4.002, 6.003, 3.098], [4.002, 2.001, 3.098], [0.0, 0.0, 4.406], [0.0, 4.002, 4.406], [4.002, 8.004, 4.406], [4.002, 4.002, 4.406], [5.998, -0.019, 5.7], [6.001, 4.015, 5.703], [2.003, 8.013, 5.712], [2.007, 3.983, 5.718], [6.016, 1.997, 7.22], [2.038, 6.002, 7.25], [5.968, 6.005, 7.288], [1.98, 1.993, 7.303], [0.018, 5.936, 8.758], [4.04, 2.006, 8.782], [7.954, 1.937, 8.828], [3.984, 6.029, 8.892], [7.967, 7.883, 10.089], [7.914, 3.967, 10.106], [3.926, 3.948, 10.14], [4.035, 0.085, 10.176], [1.965, 0.272, 11.421], [1.912, 3.866, 11.427], [5.924, 4.186, 11.477], [6.076, 7.787, 11.511], [1.872, 6.078, 11.789], [1.7, 2.057, 12.864], [5.837, 5.976, 12.872], [7.191, 1.28, 13.075], [4.071, 2.001, 13.233], [3.476, 5.376, 13.247], [3.155, 7.724, 13.243], [0.12, 5.866, 13.226], [7.123, 3.602, 13.232], [0.938, 3.675, 14.718], [1.508, 0.474, 14.748], [4.942, 7.707, 14.74], [7.263, 7.556, 14.787], [3.256, 3.614, 14.827], [5.589, 4.441, 14.816], [5.754, 2.076, 14.877], [1.767, 6.101, 14.887], [3.399, 5.316, 16.501], [7.398, 1.269, 16.467], [4.022, 1.937, 16.475], [0.042, 5.925, 16.486], [3.198, 7.645, 16.438], [7.234, 3.608, 16.444], [1.698, 2.132, 16.473], [5.716, 6.138, 16.482], [3.24, 3.596, 18.113], [7.236, 7.591, 18.118], [1.743, 6.103, 18.134], [5.746, 2.095, 18.109], [0.901, 3.766, 18.125], [4.893, 7.771, 18.118], [1.573, 0.426, 18.125], [5.587, 4.424, 18.128], [3.39, 5.284, 19.79], [7.386, 1.281, 19.783], [4.049, 1.96, 19.779], [0.04, 5.959, 19.787], [3.208, 7.625, 19.798], [7.212, 3.618, 19.796], [1.718, 2.122, 19.788], [5.717, 6.125, 19.788], [3.236, 3.598, 21.459], [7.236, 7.602, 21.457], [1.752, 6.086, 21.435], [5.755, 2.084, 21.438], [0.905, 3.769, 21.435], [4.906, 7.772, 21.434], [1.546, 0.412, 21.434], [5.55, 4.413, 21.435]]}, "structure_relaxed_in_r2scan": {"lattice_angstrom": [[8.004, 0.0, 0.0], [0.0, 8.004, 0.0], [1.556, -1.752, 38.164]], "species": ["Ni", "Ni", "Ni", "Ni", "Ge", "Ge", "Ge", "Ge", "Ni", "Ge", "Ge", "Ni", "Ge", "Ge", "Ni", "Ni", "Ni", "Ni", "P", "P", "P", "P", "In", "In", "In", "In", "P", "P", "P", "P", "Ga", "Ga", "Ga", "Ga", "P", "P", "P", "P", "In", "In", "In", "In", "P", "P", "P", "P", "Ga", "Ga", "Ga", "Ga", "P", "P", "P", "P", "In", "In", "In", "In", "P", "P", "P", "P", "Ga", "Ga", "Ga", "Ga", "P", "P", "P", "P", "In", "In", "In", "In", "P", "P", "P", "P", "Ga", "Ga", "Ga", "Ga", "P", "P", "P", "P", "Ni", "Ni", "Ni", "Ge", "Ge", "Ge", "Ni", "Ge", "Ni", "Ge", "Ge", "Ge", "Ni", "Ni", "Ge", "Ni", "Ni", "Ge", "Ge", "Ge", "Ge", "Ni", "Ni", "Ni", "Ni", "Ni", "Ni", "Ni", "Ni", "Ge", "Ge", "Ge", "Ge", "Ge", "Ge", "Ge", "Ge", "Ni", "Ni", "Ni", "Ni", "Ni", "Ni", "Ni", "Ni", "Ge", "Ge", "Ge", "Ge"], "cartesian_positions_angstrom": [[0.146, 3.866, -15.074], [4.146, 7.866, -15.082], [5.662, 5.401, -14.946], [1.65, 1.391, -14.936], [2.538, 3.681, -14.961], [6.543, 7.686, -14.969], [1.773, 7.056, -14.865], [5.772, 3.062, -14.862], [1.766, 5.224, -13.399], [3.992, 6.178, -13.383], [7.986, 2.183, -13.375], [5.764, 1.218, -13.41], [7.433, 5.555, -13.4], [3.427, 1.547, -13.4], [0.144, 7.855, -12.958], [4.147, 3.842, -12.958], [0.123, 3.948, -11.931], [4.126, 7.942, -11.936], [1.948, 7.933, -11.484], [5.947, 3.935, -11.483], [6.292, 7.99, -11.544], [2.289, 3.984, -11.538], [1.96, 1.94, -9.922], [5.958, 5.945, -9.923], [2.017, 5.953, -9.874], [6.019, 1.955, -9.876], [7.983, 5.986, -8.356], [3.984, 1.983, -8.355], [4.006, 6.009, -8.307], [8.008, 2.006, -8.309], [0.006, -0.015, -7.033], [-0.002, 4.008, -7.013], [4.0, 8.009, -7.012], [4.009, 3.987, -7.032], [6.011, -0.0, -5.716], [6.0, 3.998, -5.71], [1.997, 8.0, -5.71], [2.008, 4.002, -5.716], [6.003, 6.003, -4.164], [6.003, 2.001, -4.164], [2.001, 6.003, -4.164], [2.001, 2.001, -4.164], [8.004, 6.003, -2.616], [0.0, 2.001, -2.616], [4.002, 6.003, -2.616], [4.002, 2.001, -2.616], [0.0, 0.0, -1.308], [0.0, 4.002, -1.308], [4.002, 8.004, -1.308], [4.002, 4.002, -1.308], [6.003, 0.0, 0.0], [6.003, 4.002, 0.0], [2.001, 8.004, 0.0], [2.001, 4.002, 0.0], [6.003, 6.003, 1.549], [6.003, 2.001, 1.549], [2.001, 6.003, 1.549], [2.001, 2.001, 1.549], [8.004, 6.003, 3.098], [0.0, 2.001, 3.098], [4.002, 6.003, 3.098], [4.002, 2.001, 3.098], [0.0, 0.0, 4.406], [0.0, 4.002, 4.406], [4.002, 8.004, 4.406], [4.002, 4.002, 4.406], [5.997, -0.015, 5.695], [6.001, 4.017, 5.703], [2.007, 8.02, 5.713], [2.009, 3.99, 5.719], [6.015, 1.996, 7.207], [2.056, 6.009, 7.237], [5.977, 6.008, 7.266], [1.993, 2.0, 7.293], [0.027, 5.977, 8.721], [4.047, 2.018, 8.783], [7.962, 1.962, 8.805], [4.007, 6.018, 8.871], [7.983, 7.918, 10.064], [7.942, 4.006, 10.052], [3.95, 3.964, 10.148], [4.039, 0.068, 10.143], [1.989, 0.224, 11.42], [1.902, 3.867, 11.392], [5.988, 4.239, 11.448], [6.082, 7.804, 11.476], [1.933, 6.038, 11.831], [1.648, 2.075, 12.855], [5.901, 6.01, 12.853], [7.129, 1.307, 13.077], [3.995, 1.936, 13.375], [3.52, 5.416, 13.335], [3.068, 7.732, 13.336], [0.174, 5.853, 13.273], [7.076, 3.623, 13.257], [0.929, 3.686, 14.73], [1.443, 0.479, 14.794], [4.916, 7.7, 14.759], [7.237, 7.564, 14.763], [3.269, 3.638, 14.874], [5.602, 4.432, 14.871], [5.743, 2.049, 14.951], [1.765, 6.072, 14.996], [3.422, 5.309, 16.567], [7.397, 1.235, 16.509], [4.004, 1.934, 16.52], [0.009, 5.926, 16.526], [3.182, 7.652, 16.48], [7.243, 3.587, 16.492], [1.68, 2.139, 16.506], [5.703, 6.155, 16.519], [3.251, 3.587, 18.185], [7.238, 7.587, 18.204], [1.735, 6.098, 18.139], [5.741, 2.093, 18.129], [0.908, 3.76, 18.181], [4.897, 7.766, 18.176], [1.569, 0.433, 18.186], [5.598, 4.436, 18.191], [3.393, 5.281, 19.852], [7.388, 1.278, 19.854], [4.061, 1.957, 19.845], [0.061, 5.961, 19.854], [3.212, 7.623, 19.837], [7.218, 3.616, 19.839], [1.718, 2.114, 19.885], [5.724, 6.115, 19.906], [3.24, 3.595, 21.55], [7.24, 7.604, 21.557], [1.78, 6.076, 21.518], [5.776, 2.068, 21.517], [0.9, 3.782, 21.505], [4.893, 7.786, 21.51], [1.557, 0.389, 21.515], [5.558, 4.383, 21.516]]}}, {"contact_face": "(001)", "contact_strains_percent": [3.8, 1.1], "area_angstrom2": 96.1, "formula": "Ga24Ge50In24Ni62P54", "electron_barrier_eV": 0.9, "hole_barrier_eV": 0.84, "interface_energy_J_per_m2": 1.03, "rough_electron_barriers_at_the_semiconductors_upper_and_lower_faces_from_the_field_in_its_middle_eV": [0.79, 1.01], "k_mesh": [4, 4, 1], "largest_force_eV_per_angstrom": 0.112, "relaxation_settled": true, "thickest_mixed_layer_angstrom": 0.0, "contact_atoms": 112, "contact_atoms_over_3.6_angstrom_from_the_semiconductors": 70, "structure_from_the_learned_potential": {"lattice_angstrom": [[4.002, 8.004, 0.0], [-8.004, 8.004, 0.0], [-2.991, -2.276, 39.43]], "species": ["Ni", "Ni", "Ni", "Ni", "Ni", "Ge", "Ge", "Ge", "Ge", "Ge", "Ge", "Ge", "Ge", "Ge", "Ni", "Ge", "Ni", "Ni", "Ni", "Ni", "Ni", "Ni", "Ni", "Ni", "Ni", "Ni", "Ni", "P", "P", "P", "P", "P", "P", "In", "In", "In", "In", "In", "In", "P", "P", "P", "P", "P", "P", "Ga", "Ga", "Ga", "Ga", "Ga", "Ga", "P", "P", "P", "P", "P", "P", "In", "In", "In", "In", "In", "In", "P", "P", "P", "P", "P", "P", "Ga", "Ga", "Ga", "Ga", "Ga", "Ga", "P", "P", "P", "P", "P", "P", "In", "In", "In", "In", "In", "In", "P", "P", "P", "P", "P", "P", "Ga", "Ga", "Ga", "Ga", "Ga", "Ga", "P", "P", "P", "P", "P", "P", "In", "In", "In", "In", "In", "In", "P", "P", "P", "P", "P", "P", "Ga", "Ga", "Ga", "Ga", "Ga", "Ga", "P", "P", "P", "P", "P", "P", "Ni", "Ni", "Ni", "Ni", "Ni", "Ni", "Ni", "Ni", "Ni", "Ni", "Ge", "Ge", "Ge", "Ge", "Ge", "Ge", "Ge", "Ge", "Ge", "Ge", "Ni", "Ni", "Ni", "Ni", "Ni", "Ni", "Ni", "Ni", "Ni", "Ni", "Ge", "Ge", "Ge", "Ge", "Ge", "Ge", "Ge", "Ge", "Ge", "Ge", "Ni", "Ni", "Ni", "Ni", "Ni", "Ni", "Ni", "Ni", "Ni", "Ni", "Ge", "Ge", "Ge", "Ge", "Ge", "Ge", "Ge", "Ge", "Ge", "Ge", "Ni", "Ni", "Ni", "Ni", "Ni", "Ni", "Ni", "Ni", "Ni", "Ni", "Ge", "Ge", "Ge", "Ge", "Ge", "Ge", "Ge", "Ge", "Ge", "Ge", "Ni", "Ni", "Ni", "Ni", "Ni"], "cartesian_positions_angstrom": [[-4.011, 12.163, -15.344], [-4.838, 5.715, -15.253], [-1.536, 7.356, -15.233], [1.449, 8.947, -15.183], [0.618, 2.584, -15.136], [-1.757, 11.531, -14.714], [-4.849, 9.992, -14.65], [-2.606, 5.095, -14.557], [-0.273, 0.393, -14.567], [0.744, 6.737, -14.482], [-2.367, 8.951, -13.774], [-4.413, 13.65, -13.651], [-5.504, 7.204, -13.623], [0.645, 10.431, -13.489], [-5.845, 11.734, -13.484], [-0.12, 3.818, -13.175], [-6.5, 9.237, -13.194], [-1.02, 5.985, -13.041], [-2.188, 13.084, -12.986], [-0.161, 8.28, -12.838], [-3.596, 6.127, -12.717], [-1.176, 1.694, -12.78], [-1.576, 10.678, -12.41], [1.647, 5.916, -12.349], [-4.025, 15.468, -12.279], [-4.081, 8.533, -12.268], [-2.23, 3.985, -12.039], [-4.34, 4.353, -11.701], [-2.072, 7.55, -11.676], [1.841, 8.018, -11.669], [-5.395, 12.007, -11.389], [-3.146, 11.959, -11.321], [-6.091, 8.183, -11.241], [-1.978, 2.253, -10.102], [-2.069, 9.816, -9.953], [-1.931, 5.526, -9.96], [-2.006, 13.928, -9.915], [2.067, 6.141, -9.77], [-6.02, 10.156, -9.685], [0.016, 9.994, -8.468], [-3.948, 5.977, -8.388], [-0.115, 2.061, -8.32], [-0.008, 5.995, -8.335], [-3.958, 9.975, -8.246], [-3.952, 14.053, -8.247], [-4.017, 3.98, -7.091], [-3.985, 7.944, -7.011], [-3.973, 12.014, -6.983], [-0.006, 0.051, -6.996], [-0.016, 4.026, -6.987], [-0.003, 8.037, -7.081], [-1.969, 12.004, -5.711], [-5.995, 8.006, -5.713], [-6.001, 12.002, -5.71], [1.98, 8.01, -5.724], [-2.032, 4.002, -5.72], [-1.977, 8.001, -5.722], [-2.001, 10.005, -4.164], [-6.003, 6.003, -4.164], [-6.003, 10.005, -4.164], [2.001, 6.003, -4.164], [-2.001, 2.001, -4.164], [-2.001, 6.003, -4.164], [0.0, 10.005, -2.616], [-4.002, 6.003, -2.616], [-4.002, 10.005, -2.616], [-4.002, 14.007, -2.616], [0.0, 2.001, -2.616], [0.0, 6.003, -2.616], [-4.002, 4.002, -1.308], [-4.002, 8.004, -1.308], [-4.002, 12.006, -1.308], [0.0, 0.0, -1.308], [0.0, 4.002, -1.308], [0.0, 8.004, -1.308], [-2.001, 12.006, 0.0], [-6.003, 8.004, 0.0], [-6.003, 12.006, 0.0], [2.001, 8.004, 0.0], [-2.001, 4.002, 0.0], [-2.001, 8.004, 0.0], [-2.001, 10.005, 1.549], [-6.003, 6.003, 1.549], [-6.003, 10.005, 1.549], [2.001, 6.003, 1.549], [-2.001, 2.001, 1.549], [-2.001, 6.003, 1.549], [0.0, 10.005, 3.098], [-4.002, 6.003, 3.098], [-4.002, 10.005, 3.098], [-4.002, 14.007, 3.098], [0.0, 2.001, 3.098], [0.0, 6.003, 3.098], [-4.002, 4.002, 4.406], [-4.002, 8.004, 4.406], [-4.002, 12.006, 4.406], [0.0, 0.0, 4.406], [0.0, 4.002, 4.406], [0.0, 8.004, 4.406], [-1.999, 11.99, 5.725], [-5.99, 7.959, 5.715], [-5.994, 11.994, 5.698], [1.997, 8.022, 5.705], [-2.01, 4.02, 5.715], [-2.01, 8.007, 5.723], [2.017, 6.006, 7.217], [-5.96, 9.978, 7.222], [1.964, 10.028, 7.26], [-2.022, 6.015, 7.284], [-2.039, 9.996, 7.291], [-5.97, 5.969, 7.301], [0.027, 1.959, 8.715], [0.026, 6.006, 8.766], [-4.011, 13.994, 8.795], [-0.037, 10.022, 8.828], [-3.988, 6.041, 8.914], [-4.027, 9.98, 8.898], [0.085, 3.965, 9.938], [0.017, 7.997, 10.101], [-8.008, 8.006, 10.082], [-4.168, 12.024, 10.103], [-0.026, 12.024, 10.18], [-4.07, 8.024, 10.318], [-1.942, 3.374, 11.233], [2.022, 7.936, 11.439], [-1.912, 7.943, 11.474], [-2.094, 12.246, 11.555], [1.867, 3.968, 11.611], [-6.144, 8.06, 11.622], [-2.606, 9.984, 11.918], [2.674, 5.995, 12.341], [-0.259, 4.152, 12.412], [-1.492, 1.745, 12.635], [-4.098, 11.822, 12.621], [-2.715, 14.133, 12.709], [-6.688, 10.024, 12.718], [-4.506, 5.004, 12.971], [-1.637, 6.419, 13.01], [-0.6, 8.752, 13.145], [-4.457, 9.557, 13.356], [3.903, 7.878, 13.372], [0.64, 6.104, 13.408], [-2.394, 4.247, 13.488], [-1.244, 10.909, 13.54], [-4.626, 13.08, 14.497], [0.32, 3.327, 14.545], [1.127, 9.492, 14.573], [-5.293, 6.58, 14.515], [-2.2, 7.975, 14.662], [-2.317, 12.395, 15.039], [-5.397, 10.848, 15.103], [-3.106, 5.816, 15.115], [-0.596, 1.21, 15.153], [0.073, 7.447, 15.222], [-1.04, 9.889, 15.736], [-3.424, 14.818, 15.637], [-1.924, 3.411, 15.687], [-4.277, 8.413, 15.578], [1.326, 5.19, 15.711], [-3.348, 10.624, 16.291], [2.235, 7.396, 16.293], [-0.236, 12.142, 16.337], [-6.526, 9.045, 16.284], [-1.04, 5.659, 16.326], [-0.332, 8.396, 17.428], [-2.738, 13.314, 17.322], [-1.113, 2.041, 17.416], [-3.556, 6.851, 17.331], [-5.917, 11.702, 17.368], [-2.638, 9.077, 17.893], [-5.041, 13.913, 17.946], [0.546, 10.632, 17.936], [-5.836, 7.511, 17.914], [-0.236, 4.253, 17.977], [-3.817, 11.53, 18.541], [1.775, 8.275, 18.583], [-4.673, 5.072, 18.559], [-7.008, 9.914, 18.562], [-1.483, 6.631, 18.575], [-1.527, 10.827, 19.127], [-3.915, 15.678, 19.149], [-2.35, 4.399, 19.138], [-4.699, 9.268, 19.102], [0.865, 6.053, 19.138], [-2.2, 8.151, 20.183], [-4.571, 13.016, 20.197], [1.003, 9.772, 20.218], [-5.405, 6.579, 20.186], [0.22, 3.378, 20.226], [0.118, 7.542, 20.788], [-2.246, 12.339, 20.754], [-0.701, 1.145, 20.802], [-3.097, 5.906, 20.751], [-5.431, 10.783, 20.712], [-1.093, 9.918, 21.389], [-3.469, 14.756, 21.415], [-1.858, 3.536, 21.42], [-4.279, 8.343, 21.36], [1.33, 5.186, 21.389], [-3.375, 10.562, 21.941], [2.192, 7.402, 22.02], [-0.167, 12.112, 21.991], [-6.582, 9.017, 21.866], [-1.005, 5.775, 21.97], [-0.36, 8.455, 23.064], [-2.689, 13.207, 23.015], [-1.193, 2.059, 23.129], [-3.52, 6.854, 22.971], [-5.9, 11.684, 22.966], [-2.632, 9.073, 23.634], [-5.035, 13.914, 23.645], [0.526, 10.692, 23.76], [-5.864, 7.466, 23.463], [-0.2, 4.309, 23.623]]}, "structure_relaxed_in_r2scan": {"lattice_angstrom": [[4.002, 8.004, 0.0], [-8.004, 8.004, 0.0], [-2.987, -2.255, 39.429]], "species": ["Ni", "Ni", "Ni", "Ni", "Ni", "Ge", "Ge", "Ge", "Ge", "Ge", "Ge", "Ge", "Ge", "Ge", "Ni", "Ge", "Ni", "Ni", "Ni", "Ni", "Ni", "Ni", "Ni", "Ni", "Ni", "Ni", "Ni", "P", "P", "P", "P", "P", "P", "In", "In", "In", "In", "In", "In", "P", "P", "P", "P", "P", "P", "Ga", "Ga", "Ga", "Ga", "Ga", "Ga", "P", "P", "P", "P", "P", "P", "In", "In", "In", "In", "In", "In", "P", "P", "P", "P", "P", "P", "Ga", "Ga", "Ga", "Ga", "Ga", "Ga", "P", "P", "P", "P", "P", "P", "In", "In", "In", "In", "In", "In", "P", "P", "P", "P", "P", "P", "Ga", "Ga", "Ga", "Ga", "Ga", "Ga", "P", "P", "P", "P", "P", "P", "In", "In", "In", "In", "In", "In", "P", "P", "P", "P", "P", "P", "Ga", "Ga", "Ga", "Ga", "Ga", "Ga", "P", "P", "P", "P", "P", "P", "Ni", "Ni", "Ni", "Ni", "Ni", "Ni", "Ni", "Ni", "Ni", "Ni", "Ge", "Ge", "Ge", "Ge", "Ge", "Ge", "Ge", "Ge", "Ge", "Ge", "Ni", "Ni", "Ni", "Ni", "Ni", "Ni", "Ni", "Ni", "Ni", "Ni", "Ge", "Ge", "Ge", "Ge", "Ge", "Ge", "Ge", "Ge", "Ge", "Ge", "Ni", "Ni", "Ni", "Ni", "Ni", "Ni", "Ni", "Ni", "Ni", "Ni", "Ge", "Ge", "Ge", "Ge", "Ge", "Ge", "Ge", "Ge", "Ge", "Ge", "Ni", "Ni", "Ni", "Ni", "Ni", "Ni", "Ni", "Ni", "Ni", "Ni", "Ge", "Ge", "Ge", "Ge", "Ge", "Ge", "Ge", "Ge", "Ge", "Ge", "Ni", "Ni", "Ni", "Ni", "Ni"], "cartesian_positions_angstrom": [[-4.026, 12.121, -15.34], [-4.85, 5.698, -15.256], [-1.558, 7.368, -15.246], [1.467, 8.969, -15.16], [0.636, 2.593, -15.128], [-1.764, 11.49, -14.716], [-4.812, 9.942, -14.61], [-2.617, 5.073, -14.554], [-0.258, 0.382, -14.564], [0.746, 6.753, -14.485], [-2.37, 8.978, -13.77], [-4.468, 13.628, -13.684], [-5.588, 7.165, -13.618], [0.654, 10.444, -13.462], [-5.814, 11.685, -13.429], [-0.093, 3.817, -13.155], [-6.478, 9.239, -13.194], [-1.017, 5.995, -13.103], [-2.224, 13.034, -13.009], [-0.181, 8.296, -12.845], [-3.647, 6.11, -12.753], [-1.169, 1.688, -12.776], [-1.561, 10.672, -12.386], [1.625, 5.873, -12.353], [-3.935, 15.421, -12.357], [-4.112, 8.501, -12.306], [-2.211, 4.018, -12.056], [-4.335, 4.333, -11.675], [-2.104, 7.513, -11.728], [1.888, 7.974, -11.667], [-5.408, 12.015, -11.336], [-3.166, 11.969, -11.312], [-6.096, 8.22, -11.22], [-1.975, 2.264, -10.138], [-2.046, 9.82, -9.962], [-1.936, 5.528, -9.95], [-1.979, 13.936, -9.933], [2.054, 6.159, -9.759], [-6.025, 10.158, -9.648], [0.032, 9.987, -8.463], [-3.95, 5.992, -8.37], [-0.126, 2.065, -8.315], [-0.013, 5.991, -8.323], [-3.943, 9.978, -8.252], [-3.941, 14.055, -8.267], [-4.016, 3.98, -7.09], [-3.984, 7.958, -7.003], [-3.97, 12.021, -6.994], [-0.009, 0.048, -7.0], [-0.02, 4.024, -6.977], [-0.004, 8.033, -7.071], [-1.972, 12.006, -5.71], [-5.999, 8.009, -5.71], [-5.996, 12.002, -5.712], [1.982, 8.009, -5.719], [-2.038, 4.004, -5.713], [-1.979, 8.006, -5.714], [-2.001, 10.005, -4.164], [-6.003, 6.003, -4.164], [-6.003, 10.005, -4.164], [2.001, 6.003, -4.164], [-2.001, 2.001, -4.164], [-2.001, 6.003, -4.164], [0.0, 10.005, -2.616], [-4.002, 6.003, -2.616], [-4.002, 10.005, -2.616], [-4.002, 14.007, -2.616], [0.0, 2.001, -2.616], [0.0, 6.003, -2.616], [-4.002, 4.002, -1.308], [-4.002, 8.004, -1.308], [-4.002, 12.006, -1.308], [0.0, 0.0, -1.308], [0.0, 4.002, -1.308], [0.0, 8.004, -1.308], [-2.001, 12.006, 0.0], [-6.003, 8.004, 0.0], [-6.003, 12.006, 0.0], [2.001, 8.004, 0.0], [-2.001, 4.002, 0.0], [-2.001, 8.004, 0.0], [-2.001, 10.005, 1.549], [-6.003, 6.003, 1.549], [-6.003, 10.005, 1.549], [2.001, 6.003, 1.549], [-2.001, 2.001, 1.549], [-2.001, 6.003, 1.549], [0.0, 10.005, 3.098], [-4.002, 6.003, 3.098], [-4.002, 10.005, 3.098], [-4.002, 14.007, 3.098], [0.0, 2.001, 3.098], [0.0, 6.003, 3.098], [-4.002, 4.002, 4.406], [-4.002, 8.004, 4.406], [-4.002, 12.006, 4.406], [0.0, 0.0, 4.406], [0.0, 4.002, 4.406], [0.0, 8.004, 4.406], [-2.001, 11.988, 5.724], [-5.996, 7.958, 5.713], [-5.999, 11.994, 5.692], [1.997, 8.02, 5.707], [-2.014, 4.023, 5.715], [-2.015, 8.005, 5.721], [2.012, 5.999, 7.216], [-5.984, 9.979, 7.213], [1.952, 10.028, 7.254], [-2.045, 6.016, 7.288], [-2.043, 9.992, 7.292], [-5.966, 5.964, 7.3], [0.006, 1.972, 8.72], [0.011, 6.01, 8.753], [-4.008, 13.974, 8.794], [-0.041, 10.021, 8.834], [-4.005, 6.042, 8.939], [-4.058, 9.972, 8.868], [0.05, 3.988, 9.951], [0.003, 7.989, 10.098], [-8.034, 8.0, 10.061], [-4.188, 11.996, 10.093], [-0.044, 12.012, 10.188], [-4.083, 8.042, 10.341], [-1.958, 3.351, 11.248], [2.005, 7.911, 11.429], [-1.926, 7.942, 11.47], [-2.085, 12.219, 11.598], [1.849, 3.983, 11.594], [-6.195, 8.092, 11.607], [-2.557, 9.99, 12.019], [2.636, 5.995, 12.341], [-0.262, 4.144, 12.395], [-1.468, 1.709, 12.605], [-4.121, 11.817, 12.579], [-2.703, 14.145, 12.695], [-6.638, 10.045, 12.732], [-4.502, 5.023, 13.006], [-1.678, 6.4, 12.982], [-0.593, 8.697, 13.164], [-4.426, 9.556, 13.405], [3.915, 7.859, 13.379], [0.602, 6.101, 13.438], [-2.389, 4.216, 13.517], [-1.125, 10.9, 13.559], [-4.602, 13.086, 14.479], [0.312, 3.352, 14.541], [1.164, 9.503, 14.553], [-5.306, 6.609, 14.53], [-2.198, 7.964, 14.664], [-2.286, 12.374, 15.045], [-5.383, 10.855, 15.108], [-3.121, 5.825, 15.124], [-0.566, 1.211, 15.149], [0.098, 7.474, 15.247], [-1.037, 9.9, 15.74], [-3.442, 14.82, 15.652], [-1.911, 3.414, 15.729], [-4.268, 8.413, 15.642], [1.376, 5.198, 15.71], [-3.346, 10.645, 16.302], [2.239, 7.44, 16.306], [-0.236, 12.165, 16.36], [-6.523, 9.074, 16.298], [-1.035, 5.691, 16.329], [-0.322, 8.393, 17.423], [-2.722, 13.301, 17.322], [-1.087, 2.026, 17.422], [-3.535, 6.832, 17.354], [-5.896, 11.695, 17.369], [-2.625, 9.09, 17.886], [-5.032, 13.93, 17.927], [0.56, 10.642, 17.927], [-5.827, 7.52, 17.9], [-0.228, 4.27, 17.962], [-3.812, 11.538, 18.562], [1.766, 8.287, 18.597], [-4.672, 5.079, 18.587], [-7.002, 9.926, 18.586], [-1.462, 6.649, 18.596], [-1.512, 10.817, 19.135], [-3.906, 15.669, 19.148], [-2.332, 4.397, 19.137], [-4.682, 9.256, 19.1], [0.887, 6.045, 19.143], [-2.2, 8.172, 20.179], [-4.579, 13.035, 20.189], [1.002, 9.8, 20.221], [-5.414, 6.594, 20.183], [0.215, 3.396, 20.221], [0.134, 7.551, 20.767], [-2.242, 12.335, 20.74], [-0.7, 1.134, 20.788], [-3.084, 5.905, 20.737], [-5.439, 10.775, 20.683], [-1.092, 9.922, 21.406], [-3.473, 14.748, 21.424], [-1.852, 3.534, 21.427], [-4.281, 8.34, 21.363], [1.33, 5.186, 21.401], [-3.397, 10.584, 21.929], [2.187, 7.419, 22.035], [-0.163, 12.135, 21.987], [-6.59, 9.028, 21.876], [-1.005, 5.816, 21.96], [-0.344, 8.454, 23.063], [-2.693, 13.189, 23.004], [-1.177, 2.06, 23.118], [-3.494, 6.851, 22.957], [-5.904, 11.658, 22.961], [-2.637, 9.092, 23.613], [-5.028, 13.908, 23.625], [0.534, 10.711, 23.76], [-5.856, 7.448, 23.445], [-0.215, 4.332, 23.587]]}}], "notes_on_the_results": {"notes": ["in cells 1, 2, 3 and 4 the two interfaces together are rich in the semiconductor's anions, as the search could choose among a face's endings and add atoms; a real contact with fewer to draw on could have another barrier", "the search could add or remove atoms at the chemical potentials given, as if from a reservoir, and the interface energy includes what that gained; had the two crystals been their only source, with pure elements left over or the alloy's proportions shifted, the same cells would give 1.35 J/m², or less if those elements reacted in turn", "along (001) this ordered alloy is a stack of pure planes, and the search tried only three of each face's four endings, so which parent compound's layer meets the contact, and a surplus of up to a plane, may come from that limit or from only a slight preference"]}, "run_times": ["structure search with the learned potential PET-MAD, 6 runs (135 to 234 atoms): 808 to 1,954 s each on 16 vCPUs (AMD EPYC).", "r²SCAN relaxation in our DFT code, 3 runs (214 to 234 atoms): 155 to 467 s each on 60 vCPUs (AMD EPYC).", "r²SCAN single point in our DFT code (233 atoms): 1,302 s on 60 vCPUs (AMD EPYC).", "r²SCAN single point in our DFT code, 2 runs (214 to 234 atoms): 389 to 508 s each on 60 vCPUs (AMD EPYC).", "r²SCAN relaxation in our DFT code (135 atoms): 233 s on 16 vCPUs (Intel Xeon).", "r²SCAN single point in our DFT code (135 atoms): 177 s on 16 vCPUs (AMD EPYC)."]}